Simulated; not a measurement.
{"property": "binding energies and charge levels of a defect pair", "host": "diamond", "formula": "C", "space_group": "Fd-3m", "defect": "Ge on a site of C next to Ge on a site of C", "symbol": "Ge_C–Ge_C", "method": "The defects' values and the gaps are calculated by DFT, and not measured. The main ones are the hybrid HSE06's, with r²SCAN's beside them where those were obtained. The program is the DFT code, a plane-wave PAW code, at 420 eV, with one mean-value k-point in each supercell. In every functional the cell is held at r²SCAN's lattice, and the host's sites and the distances between them are r²SCAN's. At each charge r²SCAN relaxed many starts in the small cell (sites, bonds made or broken, spins and random moves), and the best of those in the main cell. HSE06 then relaxed the best few at the charges that might be stable, with further starts where a carrier might settle on one atom. In the main cell the lowest states' energies add r²SCAN's change from that k-point to a 2×2×2 mesh. Charged cells have Kumagai and Oba's correction (Phys. Rev. B 89, 195205), by our own code, with the static permittivity. Band edges are the perfect crystal's in the same functional, a hybrid's from a coarse mesh plus r²SCAN's change to a fine one, and they aren't shifted to the measured gap. As a check of the size, r²SCAN's lowest structures were relaxed again in the large cell. There is no spin–orbit coupling, dispersion term or vibrational energy. Each run's spin is collinear and fixed. Open shells with no net spin were tried only on dangling bonds in a covalent crystal, or where some moments had turned over by themselves. Holes on separate anions were mostly tried only with parallel spins, so their net spin is undecided.", "known_error": "Against 60 measured levels of pairs, most of them in Si and none a deep one in an oxide, this method's HSE06 missed by 0.09 eV on average and by at most 0.42, so close levels or spins may be in the wrong order, and 14 of the 60 came out metastable or at or beyond a band's edge. Against 18 measured binding energies HSE06 missed by 0.21 eV on average and by at most 0.74, nearly always binding too strongly. Other functionals' values weren't checked against measurements. Levels in wide-gap oxides and nitrides are probably less sure, since they move with the share of exact exchange. The large cell moved about 95% of r²SCAN's levels and bindings by 0.09 eV or less, though it tends to move a layered host's further. Searching 61 defects again, with three times the random moves, found a lower state in HSE06 for 5 of them, by 0.2 to 0.5 eV, and at 7 of 183 stable charges.", "definitions": "The two parts are nearest neighbours of their kinds of site, and an interstitial lies beside its partner or on an atom beside it. A binding energy is the separate parts' energy less the pair's, so it's positive where they attract. At a fixed charge the parts share it in the cheapest way that their counted states allow, which may leave a hole (h⁺) or an electron (e⁻) to the crystal. At a given Fermi level each has its own stable charge, and electrons come and go at that level. A neutral defect is the lowest of its neutral state and its charged ones with their carriers given to the crystal, at the band's edge or self-trapped. Each charge has the lowest sites, shape and spin that were found for it, so a level may join states on unlike sites. Levels are thermodynamic. Stable charges, structures and unlabelled values are HSE06's. A level at or just beyond an edge is of a localised state, and may lie inside the real gap, above all where HSE06's is too narrow. Another functional's values are for the same charges, from its own valence band, and may lie outside its own gap. They're left out where no such state was obtained in it, or its lowest isn't counted. A state isn't counted if a carrier has over 30% of its weight spread on the far half of the atoms, so shallow, hydrogen-like levels are missing, and such a donor or acceptor shows as charged across the gap. Nor is one in which the host breaks down at an extreme charge, by joining its anions with more holes than the parts bring or by further atoms leaving their sites, though most that have a milder charge's shape do count, as do most pairs with v_O at +2. Such states weren't searched in full. A state's energy is its cell's less the perfect cell's, with its electrons exchanged at the valence band's top and no reservoir for its atoms. Its nearest atoms are in Å from its middle. An atom's moment is the spin in its share of the cell, which can be a neighbour's dangling bond's. A small v is a vacancy.", "notes_with_values_in_HSE06_unless_they_name_another_method": [], "band_gap_eV": {"HSE06": 5.3, "r2SCAN": 4.36}, "binding_energies": {"at_fixed_charge": [{"reaction": "Ge_C(0) + Ge_C(0) + h⁺ → Ge_C–Ge_C(+1)", "binding_eV": {"HSE06": -2.18}}, {"reaction": "Ge_C(0) + Ge_C(0) → Ge_C–Ge_C(0)", "binding_eV": {"HSE06": -2.74, "r2SCAN": -2.74, "r2SCAN_in_the_large_cell": -2.67}}], "by_fermi_level_in_HSE06": [{"fermi_level": "the valence band's top", "reaction": "Ge_C(0) + Ge_C(0) → Ge_C–Ge_C(+1) + e⁻", "binding_eV": {"HSE06": -2.18}}, {"fermi_level": "mid-gap", "reaction": "Ge_C(0) + Ge_C(0) → Ge_C–Ge_C(0)", "binding_eV": {"HSE06": -2.74}}, {"fermi_level": "the conduction band's bottom", "reaction": "Ge_C(0) + Ge_C(0) → Ge_C–Ge_C(0)", "binding_eV": {"HSE06": -2.74}}], "between_neutral_defects_in_HSE06": {"binding_eV": {"HSE06": -2.74}, "with_their_carriers_in_the_crystal": []}, "further_apart_in_r2SCAN": {"charge": 0, "about": "Some pairings beyond nearest neighbours, on the nearest pair's kinds of site, each relaxed once at its spin, with no search. A negative energy means that it's bound more strongly.", "pairings": [{"sites_apart_Å": 2.52, "energy_above_the_nearest_pair_eV": {"r2SCAN": -2.79}}, {"sites_apart_Å": 2.95, "energy_above_the_nearest_pair_eV": {"r2SCAN": -3.02}}, {"sites_apart_Å": 3.56, "energy_above_the_nearest_pair_eV": {"r2SCAN": -2.73}}]}}, "stable_charges_in_HSE06": [1, 0], "charge_transition_levels": [{"transition": "(+1/0)", "above_valence_band_eV": {"HSE06": 0.56, "r2SCAN": 0.18, "r2SCAN_in_the_large_cell": 0.18}, "below_conduction_band_in_HSE06_eV": 4.75}], "parts_alone": {"Ge_C": {"stable_charges_in_HSE06": [0], "charge_transition_levels": []}}, "states": [{"method": "HSE06, with r²SCAN's change to the finer mesh in its energy", "charge": 2, "stable_for_fermi_levels_eV": null, "net_spin_μB": 0, "structure": "One Ge lies 0.32 Å from a 4-fold site of C, with 6 C at 1.74 to 2.33 Å and 1 Ge at 2.19 Å. One Ge lies 0.32 Å from a 4-fold site of C, with 6 C at 1.74 to 2.33 Å and 1 Ge at 2.19 Å. Those two atoms are 2.19 Å apart.", "energy_eV": {"HSE06": -8073.806}, "of_which_Kumagai_Oba_correction_eV": 1.712}, {"method": "HSE06, with r²SCAN's change to the finer mesh in its energy", "charge": 1, "stable_for_fermi_levels_eV": [0.0, 0.56], "net_spin_μB": 1, "structure": "One Ge lies on a 4-fold site of C, with 3 C at 1.75 Å and 1 Ge at 2.09 Å. One Ge lies on a 4-fold site of C, with 3 C at 1.75 Å and 1 Ge at 2.09 Å. Those two atoms are 2.09 Å apart. Its largest moments, in μB, are 0.22 on Ge and 0.22 on Ge.", "energy_eV": {"HSE06": -8074.174}, "of_which_Kumagai_Oba_correction_eV": 0.571, "nearest_atoms": ["Ge 0.60 0.60 -0.60", "Ge -0.60 -0.60 0.60", "C -1.48 0.63 1.48", "C 1.48 -0.63 -1.48", "C 0.63 -1.48 1.48", "C -0.63 1.48 -1.48", "C 1.48 1.48 0.63", "C -1.48 -1.48 -0.63"]}, {"method": "HSE06, with r²SCAN's change to the finer mesh in its energy", "charge": 0, "stable_for_fermi_levels_eV": [0.56, 5.3], "net_spin_μB": 0, "structure": "One Ge lies on a 4-fold site of C, with 3 C at 1.75 Å and 1 Ge at 2.01 Å. One Ge lies on a 4-fold site of C, with 3 C at 1.75 Å and 1 Ge at 2.01 Å. Those two atoms are 2.01 Å apart.", "energy_eV": {"HSE06": -8073.615}, "of_which_Kumagai_Oba_correction_eV": 0, "nearest_atoms": ["Ge 0.58 -0.58 0.58", "Ge -0.58 0.58 -0.58", "C 0.59 1.50 -1.50", "C -1.50 -0.59 -1.50", "C -0.59 -1.50 1.50", "C 1.50 0.59 1.50", "C -1.50 1.50 0.59", "C 1.50 -1.50 -0.59"]}], "search": {"charges_tried": [-2, -1, 0, 1, 2, 3, 4], "r2SCAN_relaxations_in_the_small_cell": 233, "r2SCAN_relaxations_in_the_main_cell": 9, "HSE06_relaxations": 3}, "host_crystal": {"lattice": "relaxed in r²SCAN", "primitive_cell_Å": ["0.0000 1.7800 -1.7800", "-1.7800 -1.7800 0.0000", "0.0000 1.7800 1.7800"], "atoms_Å": ["C -1.3350 0.4450 -1.3350", "C -0.4450 1.3350 1.3350"], "static_permittivity_in_r2SCAN_xx_yy_zz": [5.8, 5.8, 5.8], "supercells": {"small": {"atoms": 96, "nearest_image_Å": 8.7}, "main": {"atoms": 216, "nearest_image_Å": 10.7, "matrix": [[-3, 0, 3], [-3, 0, -3], [-3, -6, -3]], "k_point": [0.23, -0.23, -0.25]}, "large": {"atoms": 512, "nearest_image_Å": 14.2}}}, "run_times": ["search of many r²SCAN relaxations, four at a time, in the small cell, 8 runs (96 atoms): 180 to 597 s each on 16 vCPUs (AMD EPYC, Intel Xeon).", "r²SCAN relaxation, in the main cell, 13 runs: 27 to 77 s each on 8 vCPUs (AMD EPYC).", "HSE06 band edges, in the primitive cell (2 atoms): 8 s on 32 vCPUs (AMD EPYC).", "r²SCAN band edges, in the primitive cell, 2 runs (2 atoms): 6 to 27 s each on 32 vCPUs (AMD EPYC).", "HSE06 relaxation, in the main cell, 4 runs: 4 to 8 s each on one H100.", "r²SCAN single point, in the main cell on 2×2×2 k-points, 10 runs: 35 to 94 s each on 16 vCPUs (AMD EPYC).", "r²SCAN single point, in the main cell, 3 runs: 20 to 47 s each on 8 vCPUs (AMD EPYC, Intel Xeon).", "r²SCAN relaxation, in the large cell: 44 s on 32 vCPUs (AMD EPYC).", "r²SCAN relaxation, in the large cell, 2 runs: 5 to 7 s each on one H100."]}